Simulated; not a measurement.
{"formula": "C23H34O3", "space_group": "P1", "property": "spin–orbit splittings at the band edges", "method": {"name": "r²SCAN with spin–orbit coupling", "program": "dft", "known_error": "In our tests on 11 semiconductors with no atom heavier than tellurium, r²SCAN's split-off energies were typically 5% under the measured ones (in Carrier and Wei, arXiv:cond-mat/0403409), while its gaps are usually too narrow, and its spin splittings have had only one test against measurement (Sakano et al., arXiv:1205.3005)."}, "notes": ["The bands, and so the gap, were made self-consistent with spin–orbit coupling, with no atom moved.", "Coordinates of k are in the reciprocal axes of the conventional cell.", "The remaining notes are on the crystal's structure and ground state.", "In a crystal of molecules, the gap in r²SCAN+rVV10 was typically 35 to 45% narrower than by G₀W₀ in our tests."], "values": {"r²SCAN_gap_without_the_coupling_eV": 3.8, "r²SCAN_gap_with_the_coupling_eV": 3.8, "valence_top_at": "Γ", "conduction_bottom_at": "zone-boundary point k = (0, 0.5, 0)", "valence_spin_splitting_meV": 0, "valence_spin_splitting_coefficient_α_eV_Å": "under 0.05", "conduction_spin_splitting_meV": 0, "conduction_spin_splitting_coefficient_α_eV_Å": "under 0.05"}, "structure": {"cell": {"a": 6.121, "b": 7.938, "c": 10.717, "alpha": 73.05, "beta": 81.6, "gamma": 70.25}, "sites": [["C", "1a", 0, 0, 0], ["C", "1a", 0.0031, 0.3289, 0.6705], ["C", "1a", 0.1944, 0.349, 0.597], ["C", "1a", 0.2496, 0.085, 0.4879], ["C", "1a", 0.2835, 0.5135, 0.5616], ["C", "1a", 0.3253, 0.434, 0.9353], ["C", "1a", 0.3567, 0.2026, 0.5342], ["C", "1a", 0.4291, 0.9706, 0.4041], ["C", "1a", 0.4512, 0.3235, 0.4133], ["C", "1a", 0.4946, 0.4684, 0.4653], ["C", "1a", 0.4972, 0.5323, 0.8656], ["C", "1a", 0.5428, 0.0804, 0.6336], ["C", "1a", 0.5434, 0.0862, 0.2892], ["C", "1a", 0.5927, 0.8962, 0.1301], ["C", "1a", 0.6408, 0.2132, 0.3337], ["C", "1a", 0.7251, 0.967, 0.2059], ["C", "1a", 0.7254, 0.3429, 0.2163], ["C", "1a", 0.7393, 0.8099, 0.0235], ["C", "1a", 0.8436, 0.4689, 0.7313], ["C", "1a", 0.8515, 0.9436, 0.9275], ["C", "1a", 0.8576, 0.2485, 0.1142], ["C", "1a", 0.8604, 0.0823, 0.1078], ["C", "1a", 0.9018, 0.8019, 0.2923], ["H", "1a", 0.0456, 0.7318, 0.2336], ["H", "1a", 0.0782, 0.0987, 0.9316], ["H", "1a", 0.1437, 0.8748, 0.0388], ["H", "1a", 0.1012, 0.1782, 0.4297], ["H", "1a", 0.1459, 0.6379, 0.5169], ["H", "1a", 0.1833, -0.0072, 0.5704], ["H", "1a", 0.1938, 0.5227, 0.9886], ["H", "1a", 0.2376, 0.4048, 0.8662], ["H", "1a", 0.3236, 0.5412, 0.6482], ["H", "1a", 0.303, 0.398, 0.3496], ["H", "1a", 0.3435, 0.8964, 0.3662], ["H", "1a", 0.4128, 0.3042, 1.0037], ["H", "1a", 0.4145, 0.6651, 0.7981], ["H", "1a", 0.4042, 0.18, 0.2237], ["H", "1a", 0.463, -0.0011, 0.7164], ["H", "1a", 0.4454, 1.0128, 0.0856], ["H", "1a", 0.5042, 0.5909, 0.3883], ["H", "1a", 0.5624, 0.8644, 0.4671], ["H", "1a", 0.5176, 0.7958, 0.1991], ["H", "1a", 0.5911, 0.5567, 0.9341], ["H", "1a", 0.5747, 0.4593, 0.1733], ["H", "1a", 0.6133, 0.1641, 0.6711], ["H", "1a", 0.687, 0.9841, 0.5921], ["H", "1a", 0.658, 0.4115, 0.5148], ["H", "1a", 0.6287, 0.7735, 0.971], ["H", "1a", 0.7128, 0.0686, 0.8824], ["H", "1a", 0.7885, 0.1278, 0.3946], ["H", "1a", 0.8226, 0.6987, 0.3528], ["H", "1a", 0.8323, 0.4075, 0.2485], ["H", "1a", 0.875, 0.6815, 0.0656], ["H", "1a", 0.9223, 0.7968, 0.7982], ["H", "1a", 0.9561, 0.3228, 0.0389], ["H", "1a", 0.9611, 0.2014, 0.6877], ["H", "1a", 0.9761, 0.8504, 0.3565], ["O", "1a", -0.0026, 0.866, 0.8289], ["O", "1a", 0.664, 0.4116, 0.7942], ["O", "1a", 0.8619, 0.6187, 0.7287]], "relaxed_in": "r²SCAN+rVV10", "starting_structure": "a measured one from the Crystallography Open Database"}, "ground_state": {"method": "r²SCAN+rVV10", "program": "dft", "energy_above_hull_meV_per_atom": 109, "magnetic_order": "none"}, "notes_on_the_results": {"notes": ["Without the coupling, neither edge is a threefold level that lies clear of the other bands, so no split-off energy is given.", "Spins at the valence edge: the band's two branches lie within 1 meV of each other. Near Γ they have no splitting that is linear in k, or one with a coefficient under 0.05 eV Å.", "Spins at the conduction edge: the band's two branches lie within 1 meV of each other. Near the zone-boundary point k = (0, 0.5, 0) they have no splitting that is linear in k, or one with a coefficient under 0.05 eV Å.", "The remaining notes are on the crystal's structure and ground state.", "Its volume ends 7% smaller than in the measured structure from which it began. The calculation leaves out thermal and zero-point expansion."]}, "run_times": {"this_property": ["r²SCAN single point, 2 runs (60 atoms): 10 s (24 k-points) and 32 s (90 k-points) on 16 vCPUs (AMD EPYC).", "r²SCAN single point with band energies, 3 runs (60 atoms, 24 k-points): from 13 s (bands at 15 k-points) to 38 s (bands at 117 k-points) on 16 vCPUs (AMD EPYC), summing to 87 s.", "r²SCAN+SOC single point with band energies (60 atoms, 24 k-points, with a search for the band edges over many further k-points): 96 s on 16 vCPUs (AMD EPYC).", "Together these used 60 vCPU-minutes."]}}